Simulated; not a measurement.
{"formula": "Rb2LiAlBi2", "space_group": "Ibam", "property": "relaxed structure and formation energy", "method": {"name": "r²SCAN+rVV10", "program": "dft", "known_error": "On compounds with a large volume per atom in our tests, it missed measured formation enthalpies by 0.06 eV per atom and volumes by 1.7% on average."}, "notes": ["A learned potential took the relaxation's first steps, and DFT finished it. No distortion of lower symmetry was looked for, except any that an order of spins or orbitals brings, so the crystal may be unstable against one.", "The values with spin–orbit coupling rest on a further run, with no atom moved. All the others leave it out. In our tests on four compounds of Pb, formation energies lay 0.12 eV per atom below measured enthalpies on average without the coupling, and 0.03 below with it.", "The hull is built from a list of measured and predicted phases of these elements, in the same method. Most of those were relaxed by a learned potential and then loosely by DFT, which in a few left the potential's cell as it was.", "Without spin–orbit coupling, which lowers free atoms of Tl, Pb, Bi and Po, the cohesive energy is too high.", "The formation energy is relative to bcc Rb, bcc Li, fcc Al and rhombohedral Bi.", "Our list of phases has no other structure of this formula, so none was compared.", "Its two gaps alone don't show whether spin–orbit coupling has inverted the bands.", "Without spin–orbit coupling, the gap in r²SCAN+rVV10 of a compound of Pb, Bi or Po can be far wider than the real one, as it is in PbTe and Bi₂Te₃.", "With spin–orbit coupling a gap in r²SCAN+rVV10 is usually too narrow, unless the bands are inverted, so it needn't be nearer the real one than the gap without."], "structure": {"cell": {"a": 6.965, "b": 16.6, "c": 6.958}, "sites": [["Rb", "8j", 0.2332, 0.17, 0], ["Li", "4a", 0, 0, 0.25], ["Al", "4b", 0.5, 0, 0.25], ["Bi", "8j", 0.2282, 0.4065, 0]], "relaxed_in": "r²SCAN+rVV10", "before_relaxation": {"source": "a calculated one, made by putting other elements into a structure from the Materials Project or the Crystallography Open Database and relaxing it with the learned potential PET-OMat", "space_group": "Ibam", "cell": {"a": 7.08, "b": 17.02, "c": 7.075}, "sites": [["Rb", "8j", 0.2376, 0.1675, 0], ["Li", "4a", 0, 0, 0.25], ["Al", "4b", 0.5, 0, 0.25], ["Bi", "8j", 0.2291, 0.4076, 0]]}}, "values": {"formation_energy_eV_per_atom": -0.525, "energy_above_hull_meV_per_atom": 0, "cohesive_energy_eV_per_atom": 2.55, "band_gap_eV": 1.02, "gap_is_direct": false, "least_direct_gap_eV": 1.05, "density_g_per_cm3": 5.14, "volume_Å3_per_atom": 33.52, "magnetic_order": "none", "formation_energy_with_spin_orbit_eV_per_atom": -0.505, "band_gap_with_spin_orbit_eV": 0.48, "least_direct_gap_with_spin_orbit_eV": 0.52, "dimensions_of_bonding": 3, "is_polar": false, "nearest_neighbours_Å": {"Al–Bi": 2.82, "Li–Bi": 3.0, "Rb–Bi": 3.67}, "neighbours": {"Rb": "6 Bi at 3.67 to 4.38 Å, 2 Li at 3.69 Å, 2 Al at 3.80 Å and 4 Rb at 4.38 Å", "Li": "4 Bi at 3.00 Å, 2 Li at 3.48 Å, 2 Al at 3.48 Å and 4 Rb at 3.69 Å", "Al": "4 Bi at 2.82 Å, 2 Al at 3.48 Å, 2 Li at 3.48 Å and 4 Rb at 3.80 Å", "Bi": "2 Al at 2.82 Å, 2 Li at 3.00 Å and 5 Rb at 3.67 to 3.93 Å [1 more Rb at 4.38 Å]"}, "lowest_mixture_of_other_formulas": [{"formula": "Rb3Al2Bi3", "space_group": "Cmcm", "share_of_atoms": 0.667, "formation_energy_eV_per_atom": -0.394, "structure_is_by_analogy": true}, {"formula": "RbLi2Bi", "space_group": "Pmmn", "share_of_atoms": 0.333, "formation_energy_eV_per_atom": -0.6, "structure_is_from": "OQMD"}], "energy_above_that_mixture_meV_per_atom": -63}, "notes_on_the_results": {"notes": ["The relaxed crystal is itself among the listed phases, one from Alexandria.", "No moments survive from a start with parallel spins.", "The band gap is indirect, from the zone-boundary point k = (0, 1, 0) to Γ. The least direct gap lies at Γ. Here k is in the reciprocal axes of the conventional cell."]}, "run_times": {"relaxation_and_ground_state": ["The learned potential PET-MAD, first guess at the structure, which DFT may not use (12 atoms): 9 s on 4 vCPUs (AMD EPYC).", "r²SCAN+rVV10 single point, 3 runs (12 atoms): from 11 s (16 k-points) to 1.7 min (32 k-points, spin-polarised) on 4 vCPUs (Intel Xeon), summing to 2.4 min.", "r²SCAN+rVV10 relaxation (12 atoms, 48 k-points, 4 steps): 34 s on 16 vCPUs (AMD EPYC).", "r²SCAN+rVV10 single point with band energies (12 atoms, 32 k-points, bands at 60 k-points): 13 s on 16 vCPUs (AMD EPYC).", "r²SCAN+rVV10 single point with band energies, 2 runs (12 atoms, 32 k-points): 17 s (bands at 15 k-points) and 35 s (bands at 32 k-points) on 4 vCPUs.", "r²SCAN+rVV10+SOC single point with band energies (12 atoms, 16 k-points, bands at 11 k-points): 85 s on 4 vCPUs (Intel Xeon 6975P-C).", "r²SCAN+rVV10+SOC single point with band energies (12 atoms, 16 k-points, with a search for the band edges): 2.6 min on 16 vCPUs (AMD EPYC).", "Together these used 74 vCPU-minutes."]}}